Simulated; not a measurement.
{"formula": "EuInI3", "space_group": "Cmcm", "property": "effective masses", "method": {"name": "r²SCAN+rVV10 without spin–orbit coupling or phonons, as the bare bands' conductivity masses, averaged over each edge's carriers at 300 K", "program": "The DFT code and BoltzTraP2 26.3.1", "known_error": "We have no test on magnets or on bands as narrow as its holes', whose masses depend strongly on the functional, and whose real carriers often hop as small polarons."}, "notes": ["A carrier's mass is the harmonic mean over directions.", "The distance to the next band is the least at one k-point, among the states within 0.1 eV of the edge.", "A density-of-states mass is that of one band with both spins which would hold as many carriers.", "Spin–orbit coupling on its heavy atoms can change the masses markedly.", "The moments are held in their order, which a real crystal may have lost at 300 K. Another order, even of nearly the same energy, can halve or double a heavy mass.", "Values are capped at 50 mₑ. A heavier mass is only rough, and the interpolation's noise can make it far too light.", "r²SCAN+rVV10 puts europium's filled 4f states too high, so the holes here may be theirs where a real crystal's aren't.", "Coordinates of k are in the reciprocal axes of the conventional cell.", "The remaining notes are on the crystal's structure and ground state.", "r²SCAN can make the volume of a compound of divalent Eu 5% too small.", "r²SCAN puts europium's filled 4f states too high, so the real gap may be much wider than r²SCAN's.", "With spin–orbit coupling a gap in r²SCAN+rVV10 is usually too narrow, so it needn't be nearer the real one than the gap without.", "r²SCAN+rVV10 can choose the wrong magnetic order, or give one to a crystal that really has none."], "caution": "Some of these results are doubtful; see the notes after them.", "values": {"electron_mass_mₑ": 0.51, "electron_masses_by_direction_mₑ": {"along a": 0.32, "along b": 0.66, "along c": 0.85}, "electron_density_of_states_mass_mₑ": 0.33, "effective_density_of_conduction_states_at_300_K_per_cm3": 4.9e+18, "conduction_bottom_at": "zone-boundary point k = (0, 1, 0)", "distance_to_the_next_conduction_band_of_its_spin_eV": 0.26, "distance_to_the_conduction_bottom_of_the_other_spin_eV": 0.25, "hole_mass_mₑ": 33, "hole_masses_by_direction_mₑ": {"along a": 18, "along c": 32, "along b": "over 50"}, "hole_density_of_states_mass_mₑ": 22, "effective_density_of_valence_states_at_300_K_per_cm3": 2.6e+21, "valence_top_at": "Γ", "distance_to_the_next_valence_band_of_its_spin_eV": 0.0, "distance_to_the_valence_top_of_the_other_spin_eV": 1.94}, "structure": {"cell": {"a": 4.648, "b": 14.97, "c": 11.763}, "sites": [["Eu", "4a", 0, 0, 0], ["In", "4c", 0, 0.2514, 0.25], ["I", "4c", 0, 0.9163, 0.25], ["I", "8f", 0, 0.3576, 0.5591]], "relaxed_in": "r²SCAN+rVV10", "starting_structure": "a calculated one, made by putting other elements into a structure from the Materials Project or the Crystallography Open Database and relaxing it with the learned potential PET-OMat"}, "ground_state": {"method": "r²SCAN+rVV10", "program": "dft", "energy_above_hull_meV_per_atom": 20, "magnetic_order": "ferromagnetic", "kind_of_order_is_decided_in_this_method": false}, "notes_on_the_results": {"notes": ["The valence band comes within 0.02 eV of its top at the zone-boundary point k = (0, 1, 0) too.", "Holes, whose edge lies at Γ: 17.9 mₑ along a, 32.0 along c and 380 along b, with a harmonic mean of 33.5. Their band comes within 0.02 eV of that edge at the zone-boundary point k = (0, 1, 0), where the gap counts as direct. Their density-of-states mass, that of one band with both spins which would hold as many carriers as all their valleys do, is 22.2 mₑ. At the edge's own wavevector, the next band of its spin lies 0.01 eV lower. Among the states within 0.1 eV of the edge, that vertical distance falls to zero. The other spin's edge lies about 1.94 eV lower.", "The gap of these bands, 0.89 eV, is well under HSE06's, 2.82, so their edges may be other states than the real ones, or have other shapes.", "The remaining notes are on the crystal's structure and ground state.", "The magnetic order is undecided, since the lowest states are too close to rank with confidence.", "The gap depends on the order: in r²SCAN+rVV10 and on the same k-points, another state, with opposed spins and no net moment, has a gap that is 0.10 eV wider."]}, "run_times": {"this_property": ["r²SCAN+rVV10 single point with band energies, 6 runs (10 atoms, 96 k-points, spin-polarised): from 19 s (bands at 105 k-points) to 87 s (bands at 320 k-points) on 16 vCPUs, summing to 4.5 min.", "BoltzTraP2, band interpolation and Boltzmann transport (10 atoms, 17 bands, 473 irreducible k-points): 14 s on 4 vCPUs (Intel Xeon).", "Together these used 73 vCPU-minutes."]}}